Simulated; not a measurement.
{"formula": "Ca2Ge", "space_group": "Fm-3m", "property": "point defect", "of": {"defect": "Ge vacancy"}, "method": {"name": "HSE06 supercell at one k-point, with the atoms held where r²SCAN left them after a search in PBEsol, and corrected for its size", "program": "VASP 6.6.1, with our DFT code for the band gap and the permittivities, and pydefect 0.10.1 for the correction", "known_error": "Seven anion vacancies' levels were 0.5 eV from measured ones on average."}, "notes": ["Charges from +4 to +2 were calculated, in a supercell of 48 atoms whose images lie 12.4 Å apart. There, at one mean-value k-point, away from Γ, VASP relaxed five defect structures with PBEsol, and then, with r²SCAN, the best at each charge that the defect held. A relaxation stops, often at its first step in the second functional, once it is predicted to gain under 4 meV more in the first or 8 meV in the second, and that gain is counted. One that runs out of steps may have up to 50 meV left. The size correction (after Kumagai and Oba) uses a static permittivity of 15.9.", "A shallow level's depth isn't the hybrid's own, since the model takes its mass and permittivity from the study in r²SCAN."], "caution": "Some of these results are doubtful; see the notes after them.", "values": {"host_band_gap_eV": 1.03, "stable_charges": [2, 1, 0], "further_charges_may_be_stable": true, "transition_levels": [{"charges": "+2/+1", "above_valence_band_eV": 0.93, "below_conduction_band_eV": 0.1, "kind": "shallow donor"}, {"charges": "+1/0", "above_valence_band_eV": 1.01, "below_conduction_band_eV": 0.02, "kind": "shallow donor"}]}, "structure": {"cell": {"a": 7.172}, "sites": [["Ca", "8c", 0.25, 0.25, 0.25], ["Ge", "4a", 0, 0, 0]], "relaxed_in": "r²SCAN", "starting_structure": "a calculated one from the Materials Project"}, "ground_state": {"method": "r²SCAN", "program": "our DFT code", "energy_above_hull_meV_per_atom": 0, "magnetic_order": "none"}, "notes_on_the_results": {"notes": ["VASP then ran HSE06 on two of the defect's structures and on the perfect cell, with the atoms held. Those are the states that were stable in r²SCAN or might become so, and the hybrid hasn't tested any other charge. The valence-band top is the perfect cell's highest level, moved by r²SCAN's step from its k-point to the true top, and the gap of 1.0 eV is HSE06's by our DFT code.", "As the Fermi level rises through the gap, the defect's charge goes from +2 to +1, then 0. (+2/+1) is shallow: no supercell had that charge, and a hydrogen-like model with a calculated band mass of 0.45 free-electron masses binds it by roughly 0.098 eV. (+1/0) is shallow: no supercell had that charge, and a hydrogen-like model with a calculated band mass of 0.45 free-electron masses binds it by roughly 0.024 eV. No negative state was found to be stable in the gap.", "Counting from the valence-band top, the study from r²SCAN's energies, in the same gap, has (+2/+1) shallow, about 0.098 eV from the conduction-band bottom by a hydrogen-like model; (+1/0) shallow, about 0.024 eV from the conduction-band bottom by a hydrogen-like model.", "At a charge of +2, its 8 nearest Ca (at first 3.11 Å away) move about 0.15 Å outwards.", "No run was made at a charge of +1 and 0, so a deeper state there isn't ruled out. No run was made at a negative charge, since the search stops where PBEsol shows no level of the defect's own for more electrons, so such a state isn't ruled out.", "The remaining notes are on the crystal's structure and ground state.", "At its size, the gap in r²SCAN is typically 20 to 40% too narrow, by our tests, and can be under half the real one."]}, "run_times": {"this_property": ["Our DFT code, r²SCAN single point (3 atoms, 5×5×5 k-mesh): 4 s on 4 vCPUs (Intel Xeon).", "Our DFT code, HSE06 single point with band energies (3 atoms, 6×6×6 k-mesh, bands at 2 k-points): 12 s on 16 vCPUs (Intel Xeon).", "Our DFT code, r²SCAN single point with band energies (3 atoms, 6×6×6 k-mesh, bands at 4 k-points): 5 s on 4 vCPUs (Intel Xeon).", "Our DFT code, r²SCAN DFPT Γ-point phonons, permittivity and Born charges with their ground state (3 atoms, 6×6×6 k-mesh, further k-points of its own for the field's response): 25 s on 4 vCPUs (Intel Xeon).", "pydefect, finite-size charge corrections, 10 runs: 1 to 2 s each on 4 vCPUs, summing to 18 s.", "Its runs, timed or not, include those on the perfect crystal, and the semilocal search for the defect's structures."]}}